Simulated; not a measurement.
{"formula": "Ca2SiO4", "space_group": "P2_1/c", "property": "Bader charges", "method": {"name": "r²SCAN, with Bader's analysis of the density", "program": "our DFT code", "known_error": "In our tests on over 100 crystals, our DFT code's and VASP's mean charges of an element differed by 0.01 e in the median, and by about 0.3 e at most, in perchlorates, where our DFT code's match a calculation with all the electrons."}, "notes": ["A Bader charge is not an oxidation state: in a salt it's usually smaller, and in an alloy it also counts how the atoms share the space.", "Our own script averages the atoms' charges, and gives any maximum of the density on a bond between two like atoms of a non-metal or metalloid to those atoms.", "The remaining notes are on the crystal's structure and ground state.", "A crystal with this formula and space group has been made, but this one began from another, predicted structure, and needn't have the same arrangement of atoms.", "The gap in r²SCAN is typically 20 to 30% too narrow, by our tests."], "structure": {"cell": {"a": 5.721, "b": 8.221, "c": 9.109, "beta": 118.4}, "sites": [["Ca", "4e", 0.0832, 0.1573, 0.3729], ["Ca", "4e", 0.3524, 0.0124, 0.1357], ["Si", "4e", 0.2573, 0.694, 0.9625], ["O", "4e", 0.0152, 0.6802, 0.4344], ["O", "4e", 0.1691, 0.6037, 0.7863], ["O", "4e", 0.2877, 0.5611, 0.1034], ["O", "4e", 0.4759, 0.1936, 0.9771]], "relaxed_in": "r²SCAN", "starting_structure": "a calculated one from the Materials Project"}, "values": {"mean_charges_e": {"Ca": 1.62, "Si": 3.29, "O": -1.63}, "mean_basin_volumes_Å3": {"Ca": 12.1, "Si": 2.8, "O": 16.8}}, "ground_state": {"method": "r²SCAN", "program": "our DFT code", "energy_above_hull_meV_per_atom": 7, "magnetic_order": "none"}, "notes_on_the_results": {"notes": ["The remaining notes are on the crystal's structure and ground state.", "The crystal lies 7 meV per atom above another structure of this formula, a measured one (COD 9014595) in space group Pnma."]}, "run_times": {"this_property": ["Our DFT code, r²SCAN single point with Bader charges (28 atoms, 112 k-points): 16 s on 16 vCPUs (AMD EPYC)."]}}